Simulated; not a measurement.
{"material": "amorphous B₄₃N₂₉C₂₈ at 3.231 g/cm³", "nominal_atomic_percent": {"B": 43.0, "C": 28.0, "N": 29.0}, "how_its_cells_were_made": "Learned potentials (NEPs) cooled 6 melts of about 100 atoms (starting temperature 4800 to 5900 K) at 12 to 51 K/ps, at the stated density. Of several coolings of each, the amorphous one of lowest energy was annealed by the learned potential PET-MAD. The amorphous ones were 5 from NEP89. VASP, in r²SCAN+rVV10 without spin, then relaxed each glass's atoms at 0 K. Springs hindered gas molecules from forming while it was hot. The density is an input. So fast a quench leaves far more dangling bonds than a real film has, and the composition may really crystallise or unmix.", "remarks": ["Some of these results are doubtful; see the notes after them."], "cell": "Number 4 of 5. One cell's values scatter about the glass's.", "atoms_in_the_cell": {"B": 43, "C": 28, "N": 29}, "structure": {"method": "A learned potential's quench, last relaxed in r²SCAN+rVV10 by our DFT code.", "cubic_cell_side_angstrom": 8.529, "positions_angstrom": {"B": [[6.93, 7.18, 4.29], [8.24, 4.93, 3.43], [8.51, 0.31, 4.66], [6.01, 7.09, 6.83], [8.21, 5.71, 6.2], [1.88, 6.84, 7.58], [2.42, 0.13, 5.57], [3.82, 7.39, 6.31], [2.84, 0.41, 8.24], [5.32, 2.85, 4.8], [0.98, 2.06, 6.16], [3.53, 6.82, 3.83], [7.46, 3.69, 1.41], [4.61, 6.43, 8.31], [6.5, 6.09, 1.93], [6.7, 5.1, 8.15], [2.99, 6.41, 1.55], [6.51, 1.06, 3.67], [5.39, 3.99, 0.09], [6.05, 3.89, 6.92], [5.66, 4.31, 2.01], [5.0, 0.27, 4.99], [3.13, 4.76, 0.28], [1.47, 7.51, 1.18], [7.22, 0.39, 6.54], [1.08, 6.61, 4.94], [7.94, 7.19, 8.33], [8.15, 3.34, 7.59], [0.28, 0.92, 8.47], [2.14, 1.45, 1.75], [6.47, 1.56, 0.95], [8.01, 2.82, 3.27], [1.55, 8.43, 3.43], [1.57, 4.81, 6.76], [2.41, 4.68, 4.55], [8.0, 8.29, 2.17], [5.4, 0.82, 8.3], [1.57, 6.23, 2.58], [5.03, 7.92, 2.4], [3.81, 3.69, 6.46], [0.65, 5.15, 0.57], [4.89, 5.39, 5.38], [3.28, 2.45, 7.97]], "C": [[3.68, 1.6, 1.59], [3.2, 4.64, 1.89], [8.49, 2.51, 1.84], [2.41, 1.68, 5.52], [4.35, 4.42, 2.89], [6.92, 2.7, 6.84], [4.41, 3.04, 3.55], [6.8, 2.45, 4.2], [1.77, 2.94, 8.47], [1.92, 3.53, 3.7], [3.57, 2.14, 6.37], [4.0, 1.2, 0.31], [0.23, 3.3, 5.46], [4.94, 1.59, 5.88], [4.74, 5.75, 3.86], [5.89, 8.07, 0.95], [5.36, 7.78, 8.15], [6.06, 1.46, 6.98], [7.53, 2.48, 5.49], [0.46, 3.66, 4.09], [5.13, 0.69, 3.27], [7.94, 1.24, 1.31], [7.17, 7.38, 1.2], [4.39, 1.86, 2.79], [2.36, 2.15, 4.08], [5.57, 5.46, 0.69], [1.42, 2.79, 1.44], [1.91, 3.94, 2.27]], "N": [[8.26, 1.22, 5.68], [3.69, 7.9, 4.97], [0.85, 7.61, 2.48], [6.34, 7.91, 5.58], [2.75, 4.54, 5.92], [8.08, 6.09, 4.59], [0.8, 6.66, 0.15], [7.05, 4.75, 2.47], [6.07, 3.03, 1.09], [1.71, 0.4, 0.64], [7.19, 6.2, 7.23], [5.83, 6.68, 3.25], [4.71, 6.28, 6.55], [2.68, 8.08, 7.04], [1.76, 4.41, 8.28], [3.66, 7.37, 2.42], [2.14, 6.04, 4.0], [5.22, 4.06, 5.76], [0.72, 2.26, 7.71], [8.12, 8.46, 7.61], [0.16, 4.28, 6.47], [1.94, 1.19, 3.19], [3.16, 6.25, 0.0], [7.53, 8.51, 3.64], [4.03, 3.8, 8.04], [1.17, 6.25, 6.4], [7.92, 4.36, 0.18], [1.22, 8.09, 4.82], [0.85, 5.04, 2.15]]}}, "density": {"method": "It's an input.", "g_per_cm3": 3.23}, "pressure": {"method": "The static pressure at that density, in r²SCAN+rVV10 by our DFT code.", "known_error": "It was within 1.5 GPa of VASP's in 19 films. It depends on the quench, and isn't a prediction of a deposited film's stress.", "caution": "Some of these results are doubtful; see the notes after them.", "gpa": 19.6, "notes_on_the_results": {"caution": ["At this density the quenched network is strongly compressed, so the values below aren't those of a film that is free of stress."]}}, "thermal_conductivity": {"method": "Calculated by the harmonic theory of Allen and Feldman, in r²SCAN+rVV10 without spin, by our plane-wave PAW DFT code. That relaxed the cell's atoms again at its volume, to 0.003 eV/Å, and found its force constants by perturbation theory, at 500 eV and the k-point (¼, ¼, ¼). They were interpolated to 4×4×4 wavevectors. The long-ranged forces of the Born charges are left out in this cell, where the filled and empty levels at that k-point, which may be a defect's, lie within 0.5 eV, and the levels there are smeared by 0.05 eV. A mode's diffusivity sums its couplings to the others by the heat flux, and we gave that sum's delta function a Gaussian's standard deviation of 2.7 meV, which is four spacings of the lower half of the modes. The modes have Bose–Einstein statistics, and the structure is frozen at every temperature. Anharmonicity, the long free paths of sound waves, any electrons' heat and a film's interfaces are left out.", "known_error": "It failed its check, and can read far too low. For 17 films of silicon nitride, silicon and carbon at room temperature, it gave a median 0.7 of the measured value, and 0.4 to 1.0 for eight in ten. It told them apart no better than one constant does. Hydrogenated silicon came out at a third of the measured value, and a bulk diamond-like carbon at under a tenth. Three carbon films read 0.8 to 1.5 at room temperature, and 0.4 to 0.9 at 100 K.", "cautions": ["Some of these results are doubtful; see the notes after them."], "at_300_k_w_per_m_k": 2.4, "along_x_y_and_z_at_300_k_w_per_m_k": [2.16, 2.39, 2.64], "by_temperature_w_per_m_k": {"100 K": 0.511, "150 K": 1.01, "200 K": 1.53, "250 K": 2.0, "300 K": 2.4, "400 K": 2.98, "500 K": 3.37, "600 K": 3.62}, "notes_on_the_results": {"cautions": ["In this cell, halving or doubling the Gaussian changes the value at 300 K by 16%.", "In this cell, halving or doubling the Gaussian changes the value at 100 K by 49%."]}}, "notes_on_the_results": {"remarks": ["1 of the 6 melts ended with crystallites or stacked layers, and is left out."]}, "run_times": ["r²SCAN+rVV10 relaxation, perturbation theory and Allen–Feldman sums in our DFT code (100 atoms): 271 s on 16 vCPUs (AMD EPYC)."]}